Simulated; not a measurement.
{"formula": "C3H7N2O4PS", "space_group": "P2_1/c", "property": "electric field gradients and quadrupole couplings", "method": {"name": "r²SCAN+rVV10", "program": "dft", "known_error": "In our tests on 74 crystals, 83 quadrupole couplings of various elements lay typically 10% from the measured ones, and within 25% four times in five, though small ones can be far off."}, "notes": ["The gradients are for atoms at rest. Vzz is the tensor's principal value of largest size. A coupling is the size of eQVzz/h, for the isotope's tabulated quadrupole moment Q (Stone, IAEA, INDC(NDS)-0833, 2021). A site's number counts its element's sites in the structure's order.", "Our tests had no ²H, and no ¹⁴N in a molecule. Where water or a CH₃, NH₃ or NH₄ group turns, a measured coupling is an average, and can be far smaller.", "The remaining notes are on the crystal's structure and ground state.", "In a crystal of molecules, the gap in r²SCAN+rVV10 was typically 35 to 45% narrower than by G₀W₀ in our tests."], "caution": "Some of these results are doubtful; see the notes after them.", "structure": {"cell": {"a": 9.572, "b": 9.753, "c": 8.143, "beta": 92.87}, "sites": [["C", "4e", 0.1389, 0.2651, 0.0007], ["C", "4e", 0.1816, 0.1068, 0.4686], ["C", "4e", 0.3308, 0.2138, 0.8561], ["H", "4e", 0.0504, 0.2351, 0.0696], ["H", "4e", 0.138, 0.0107, 0.5062], ["H", "4e", 0.1486, 0.67, 0.6589], ["H", "4e", 0.206, 0.0606, 0.9533], ["H", "4e", 0.3424, 0.6673, 0.0538], ["H", "4e", 0.3986, 0.0335, 0.7689], ["H", "4e", 0.4969, 0.1765, 0.7161], ["P", "4e", 0.2478, 0.7981, 0.8531], ["O", "4e", 0.1259, 0.7107, 0.7683], ["O", "4e", 0.1859, 0.6134, 0.483], ["O", "4e", 0.3562, 0.6927, 0.9333], ["O", "4e", 0.326, 0.6248, 0.2249], ["N", "4e", 0.2225, 0.1652, 0.9367], ["N", "4e", 0.4243, 0.1351, 0.7881], ["S", "4e", 0.3314, 0.1091, 0.3564]], "relaxed_in": "r²SCAN+rVV10", "starting_structure": "a measured one from the Crystallography Open Database"}, "values": {"sites": {"C1": {"Vzz_1e21_V_per_m2": -2.87, "asymmetry": 0.06}, "C2": {"Vzz_1e21_V_per_m2": -2.2, "asymmetry": 0.97}, "C3": {"Vzz_1e21_V_per_m2": 1.57, "asymmetry": 0.7}, "H1": {"Vzz_1e21_V_per_m2": 2.79, "asymmetry": 0.09, "isotope": "2H", "quadrupole_coupling_size_MHz": 0.193, "highest_NQR_line_MHz": 0.149}, "H2": {"Vzz_1e21_V_per_m2": 3.0, "asymmetry": 0.1, "isotope": "2H", "quadrupole_coupling_size_MHz": 0.207, "highest_NQR_line_MHz": 0.161}, "H3": {"Vzz_1e21_V_per_m2": 2.49, "asymmetry": 0.12, "isotope": "2H", "quadrupole_coupling_size_MHz": 0.172, "highest_NQR_line_MHz": 0.134}, "H4": {"Vzz_1e21_V_per_m2": 2.36, "asymmetry": 0.22, "isotope": "2H", "quadrupole_coupling_size_MHz": 0.163, "highest_NQR_line_MHz": 0.131}, "H5": {"Vzz_1e21_V_per_m2": 2.0, "asymmetry": 0.16, "isotope": "2H", "quadrupole_coupling_size_MHz": 0.138, "highest_NQR_line_MHz": 0.109}, "H6": {"Vzz_1e21_V_per_m2": 2.69, "asymmetry": 0.22, "isotope": "2H", "quadrupole_coupling_size_MHz": 0.186, "highest_NQR_line_MHz": 0.15}, "H7": {"Vzz_1e21_V_per_m2": 3.28, "asymmetry": 0.16, "isotope": "2H", "quadrupole_coupling_size_MHz": 0.226, "highest_NQR_line_MHz": 0.179}, "P": {"Vzz_1e21_V_per_m2": -3.48, "asymmetry": 0.62}, "O1": {"Vzz_1e21_V_per_m2": 11.5, "asymmetry": 0.8, "isotope": "17O", "quadrupole_coupling_size_MHz": 7.14, "highest_NQR_line_MHz": 1.95}, "O2": {"Vzz_1e21_V_per_m2": 8.11, "asymmetry": 0.41, "isotope": "17O", "quadrupole_coupling_size_MHz": 5.02, "highest_NQR_line_MHz": 1.46}, "O3": {"Vzz_1e21_V_per_m2": 10.7, "asymmetry": 0.84, "isotope": "17O", "quadrupole_coupling_size_MHz": 6.6, "highest_NQR_line_MHz": 1.79}, "O4": {"Vzz_1e21_V_per_m2": 8.3, "asymmetry": 0.41, "isotope": "17O", "quadrupole_coupling_size_MHz": 5.14, "highest_NQR_line_MHz": 1.49}, "N1": {"Vzz_1e21_V_per_m2": -5.29, "asymmetry": 0.69, "Vzz_axis": "at 89° to the line to its nearest atom, an H", "isotope": "14N", "quadrupole_coupling_size_MHz": 2.62, "highest_NQR_line_MHz": 2.41}, "N2": {"Vzz_1e21_V_per_m2": -6.83, "asymmetry": 0.58, "Vzz_axis": "at 83° to the line to its nearest atom, an H", "isotope": "14N", "quadrupole_coupling_size_MHz": 3.38, "highest_NQR_line_MHz": 3.02}, "S": {"Vzz_1e21_V_per_m2": 18.9, "asymmetry": 0.76, "isotope": "33S", "quadrupole_coupling_size_MHz": 31.7, "highest_NQR_line_MHz": 17.3}}}, "ground_state": {"method": "r²SCAN+rVV10", "program": "dft", "energy_above_hull_meV_per_atom": 124, "magnetic_order": "none"}, "notes_on_the_results": {"notes": ["By Löwdin's projections, N1's p orbital along the axis of Vzz holds 1.51 electrons, and the two across it 1.25 each on average; N2's p orbital along the axis of Vzz holds 1.63 electrons, and the two across it 1.29 each on average. These counts move charge from anions to cations, so they compare only between sites with like neighbours, and to about 0.03 electron. In our tests such counts followed large changes of a gradient, but not always those of about 10%.", "Where the asymmetry is near 1, Vzz's sign and axis say little."]}, "run_times": {"this_property": ["r²SCAN+rVV10 single point with electric field gradients (72 atoms, 54 k-points): 33 s on 16 vCPUs (Intel Xeon).", "r²SCAN+rVV10 single point (72 atoms, 54 k-points): 22 s on 16 vCPUs (AMD EPYC).", "Together these used 15 vCPU-minutes."]}}